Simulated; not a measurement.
{"formula": "C6H12N2O8", "space_group": "P2_1/c", "property": "band gap", "method": {"name": "HSE06, without phonons or spin–orbit coupling, but for the values that name the coupling", "program": "dft", "known_error": "In our tests on crystals of molecules or rare-gas atoms, HSE06's gap was 2 to 4.6 eV narrower than our G₀W₀'s and 3.8 narrower than one measured band gap, though 0.3 above one edge of absorption."}, "notes": ["HSE06's band edges were sought on its k-mesh, at points where the ground state's bands lie at or near their edges, and where its own levels pointed to a narrower gap. So a place that symmetry doesn't fix is usually taken from those bands, and is only rough.", "Coordinates of k are in the reciprocal axes of the conventional cell."], "structure": {"cell": {"a": 4.835, "b": 9.661, "c": 11.328, "beta": 108.46}, "sites": [["C", "4e", 0.0099, 0.0983, 0.2036], ["C", "4e", 0.2541, 0.1716, 0.1737], ["C", "4e", 0.3983, 0.5415, 0.0282], ["H", "4e", 0.0017, 0.7471, 0.4955], ["H", "4e", 0.1307, 0.5521, 0.1515], ["H", "4e", 0.1745, 0.1004, 0.9909], ["H", "4e", 0.296, 0.2282, 0.7196], ["H", "4e", 0.3596, 0.25, 0.5246], ["H", "4e", 0.4493, 0.1079, 0.2084], ["O", "4e", 0.0238, 0.1151, 0.3191], ["O", "4e", 0.1751, 0.5294, 0.3733], ["O", "4e", 0.3071, 0.0243, 0.605], ["O", "4e", 0.3396, 0.6642, 0.9953], ["N", "4e", 0.1911, 0.1921, 0.039]], "relaxed_in": "r²SCAN+rVV10", "starting_structure": "a measured one from the Crystallography Open Database"}, "values": {"band_gap_eV": 5.57, "gap_type": "indirect, but nearly direct", "valence_top_at": "near k = (0.17, 0, −0.61)", "conduction_bottom_at": "zone-boundary point k = (0.5, 0, 0)", "least_direct_gap_eV": 5.6, "least_direct_gap_at": "near k = (0.36, 0, −0.67)", "band_gap_with_spin_orbit_eV": 5.57}, "ground_state": {"method": "r²SCAN+rVV10", "program": "dft", "energy_above_hull_meV_per_atom": 108, "band_gap_eV": 4.24, "magnetic_order": "none"}, "notes_on_the_results": {"notes": ["Spin–orbit coupling doesn't change the gap in r²SCAN on this structure, and so is taken not to change HSE06's.", "The remaining notes are on the crystal's structure and ground state.", "Its volume ends 5% smaller than in the measured structure from which it began. The calculation leaves out thermal and zero-point expansion."]}, "run_times": {"this_property": ["HSE06 single point with band energies (56 atoms, 12 k-points, bands at 8 k-points): 62 s on 16 vCPUs (Intel Xeon).", "r²SCAN single point, 2 runs (56 atoms): 7 s (20 k-points) and 8 s (84 k-points) on 16 vCPUs.", "r²SCAN single point with band energies, 3 runs (56 atoms, 20 k-points): from 16 s (bands at 10 k-points) to 29 s (bands at 76 k-points) on 16 vCPUs (Intel Xeon), summing to 70 s.", "r²SCAN+SOC single point with band energies (56 atoms, 20 k-points, with a search for the band edges over many further k-points): 32 s on 16 vCPUs (AMD EPYC).", "Together these used 48 vCPU-minutes.", "Of these, the runs added for a study of the band edges with spin–orbit coupling (methods run: r²SCAN, r²SCAN+SOC) used 31 vCPU-minutes.", "A calculation may also rest on runs that weren't added for it."]}}